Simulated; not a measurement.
{"formula": "TaCrPt6", "space_group": "P4/mmm", "property": "magnetic moments under pressure", "method": {"name": "r²SCAN, from cells of slightly less and more volume with the shape and atoms relaxed, at 0 K", "program": "dft", "known_error": "In our tests of r²SCAN on three strongly magnetic metals, the net moment's fall with pressure was within 12% of the measured one in two of them, but three times too small in YFe₂, and in 29 crystals whose d ln m/d ln V was 1 or more, another meta-GGA found no magnetic order in half, and typically differed by a factor of two in the rest."}, "notes": ["The values leave out spin–orbit coupling.", "The remaining notes are on the crystal's structure and ground state.", "r²SCAN can give a metal moments that are too large, or that the real one lacks, and can choose the wrong order."], "structure": {"cell": {"a": 3.947, "c": 7.859}, "sites": [["Ta", "1a", 0, 0, 0], ["Cr", "1b", 0, 0, 0.5], ["Pt", "1c", 0.5, 0.5, 0], ["Pt", "1d", 0.5, 0.5, 0.5], ["Pt", "4i", 0, 0.5, 0.2459]], "relaxed_in": "r²SCAN", "starting_structure": "a calculated one from the Alexandria database"}, "values": {"log_moment_slope_with_log_volume": 0.3, "hydrostatic_bulk_modulus_GPa": 251}, "ground_state": {"method": "r²SCAN", "program": "dft", "energy_above_hull_meV_per_atom": 0, "magnetic_order": "ferromagnetic"}, "notes_on_the_results": {"notes": ["With 2% less and more volume (steps of 0.02 in ln V), and the shape and atoms relaxed, in the same magnetic order, the pressure changes by +5.30 and −4.76 GPa, which is a bulk modulus of 251 GPa. Each 1% of volume changes a by 0.33% and c by 0.34%.", "The integral of the spin density's size, which is 0.53 μB per atom, changes by −0.59% when squeezed and by +0.60% when stretched, so d ln m/d ln V is 0.30. The net moment changes by −0.004 and +0.005 μB per formula unit."]}, "run_times": {"this_property": ["r²SCAN relaxation in a fixed cell, 7 runs (8 atoms, 810 k-points, spin-polarised): from 15 s (2 steps) to 32 s (3 steps) on 16 vCPUs (AMD EPYC), summing to 2.3 min."]}}